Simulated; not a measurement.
{"material": "amorphous SiO₂/largely crystalline HfO₂ with an oxide layer of 75% P and 25% Ga", "family": "dipole layers between amorphous silica and largely crystalline hafnia", "design": {"dopant": "P", "codopant": "Ga", "share": 25}, "added_cations_1e14_per_cm2": {"Ga": 1.81, "P": 5.44}, "method": "Learned potentials made this structure. NEP89 quenched the two films, and PET-MAD relaxed them, and then, with every mass set to 25 u, melted the middle of the stack at 5000 K, held it at 3200 K for 4.5 ps, cooled it to 1400 K in 9 ps and then to 100 K, and relaxed it. r²SCAN at 500 eV (PAW, Γ point, dipole correction) then relaxed it for up to 12 steps, towards 0.12 eV/Å. Atoms tagged 0 stayed where the potentials put them, and those tagged 2 moved as one body. The undoped stacks' and crystalline oxides' values were calculated beforehand in the DFT code, with the same PAW files. A threshold shift is the vacuum step of a blank, which is the same stack with a layer of HfO₂, less this stack's. In trials with P alone, no chain of bonds joined the silica to the hafnia in 3 of 16 cells. The shift of such a cell is that of two separate faces with the oxide between them, and not of a bonded gate stack.", "check_against_measurements": "This method missed its check: for six elements, differences between mean shifts were 0.32 V off, where 0.25 was allowed and predicting no change gives 0.44. That supports a large change's direction, and not its size. The other quantities are unchecked. No measured shift was compared for Ga. No measured shift was compared for P.", "limits": "There is no silicon channel, gate metal or fixed charge, and the layer was put at the interface by hand. The potentials have no explicit long-range electrostatics. PET-MAD's energies favour large dipoles more than r²SCAN's do, so it probably exaggerates differences between layers. The slab's free faces can set its gap. The melt's height is fixed by an assumed volume for each oxide, which the added thickness mostly repeats.", "note": "This is one small glass. Its step scatters from glass to glass by 0.6 to 1.2 V, depending on the layer, so only the mean of many is a prediction. A state's shares are as the DFT code divides it among the atoms, and another division would give other shares.", "zero_of_the_shifts": "The blank only adds HfO₂ to HfO₂, which should shift nothing, yet its vacuum step lies 0.26 ± 0.05 V from that of the stack with no layer, for an unknown cause. So the zero of these shifts is unsure by about that much, and those from the blank were mostly more negative than the measured ones.", "threshold_shift_of_all_cells_V": {"mean": -0.287, "standard_error": 0.1, "cells": 124, "mean_from_the_stack_with_no_layer": -0.021}, "r2SCAN": {"vacuum_step_hafnia_less_silica_eV": -1.006, "slab_gap_eV": 4.146, "highest_filled_state_shares": {"O": 0.95, "Si": 0.0, "Hf": 0.05, "P": 0.0, "Ga": 0.0}, "lowest_empty_state_shares": {"O": 0.38, "Si": 0.0, "Hf": 0.62, "P": 0.0, "Ga": 0.0}, "threshold_shift_V": -0.409, "largest_force_left_eV_per_angstrom": 0.119, "dopants": {"Ga": {"effective_coordination_number": 3.95, "oxygen_bond_angstrom": 1.847, "share_of_its_oxygens_on_Si": 0.12, "share_of_its_oxygens_on_Hf": 0.38}, "P": {"effective_coordination_number": 3.95, "oxygen_bond_angstrom": 1.536, "share_of_its_oxygens_on_Si": 0.17, "share_of_its_oxygens_on_Hf": 0.57}}, "Si_O_Si_bridges": 45, "oxygens_on_one_Si": 6, "O_O_bonds": 0}, "structure_from_the_learned_potentials": {"cell_angstrom": [10.5, 10.5, 30.0], "elements": "O O O O O Si Si O Si Si Si O Si Si O O O Si O Si Si O O Si Si Si O O O O O Si O O O O O O O O Si O O O Si O O O O O O O O Si O O O Si Si O Si Si Si O Si O Si O O O O O Hf O O O Hf O Hf O O O O O O O Hf O O O Hf Hf O O O O Hf O O O O O O Hf Hf O Hf O Hf O O Hf O O Hf Hf O O Hf O Hf O Hf O Hf O Hf O O Hf O Hf O O Hf O O O O O O O Hf Hf O O O O P O O P Ga O O O O O O P O O P O Ga P O P O O", "tags": "10101100000011110010110100110001001100111010000101011100101101001011011021122222121211221221222121211111111222211122211221121112221212122121121111111111111111111111111111", "positions_angstrom": [[9.874, 7.387, 10.801], [6.463, 9.793, 5.337], [8.344, 5.746, 12.281], [7.145, 3.904, 5.718], [5.775, 5.102, 12.652], [9.313, 0.782, 9.089], [5.062, 9.721, 6.176], [4.737, 3.018, 6.261], [2.286, 0.317, 6.255], [1.471, 7.931, 7.524], [6.609, 5.971, 8.611], [3.157, 4.156, 7.991], [2.04, 5.746, 11.853], [9.657, 5.859, 11.333], [1.209, 8.151, 9.109], [3.07, 4.809, 12.655], [5.326, 6.929, 8.236], [5.747, 4.28, 6.453], [2.162, 7.237, 12.412], [3.699, 2.698, 7.451], [0.24, 8.69, 10.293], [4.756, 3.219, 11.312], [3.79, 0.089, 5.619], [4.507, 4.09, 12.664], [8.681, 3.822, 6.286], [6.807, 9.943, 8.605], [9.775, 9.907, 9.809], [3.736, 8.845, 11.187], [4.597, 8.189, 6.066], [6.177, 4.528, 8.004], [0.676, 4.201, 8.63], [4.051, 2.213, 10.234], [8.748, 3.639, 7.906], [8.982, 10.395, 5.398], [0.485, 5.32, 12.09], [6.678, 5.957, 10.229], [1.889, 9.407, 6.967], [8.011, 6.479, 7.89], [9.755, 2.174, 9.819], [7.68, 0.75, 9.042], [2.159, 4.2, 9.28], [4.516, 2.015, 8.67], [4.45, 3.264, 14.085], [9.978, 0.842, 7.614], [9.97, 1.032, 5.999], [5.452, 10.163, 7.715], [8.366, 7.775, 5.575], [2.52, 2.821, 10.122], [2.732, 6.909, 7.272], [1.144, 9.345, 11.457], [0.962, 0.732, 5.391], [2.959, 1.571, 15.063], [4.362, 0.779, 10.877], [2.473, 8.817, 12.239], [9.45, 2.54, 5.639], [2.49, 1.681, 7.129], [6.587, 7.556, 12.358], [7.912, 9.303, 5.916], [5.004, 9.827, 11.077], [6.156, 9.386, 10.007], [9.066, 6.73, 6.63], [6.817, 6.021, 11.838], [4.341, 6.862, 6.926], [4.889, 5.607, 6.022], [2.171, 0.08, 14.892], [9.337, 5.275, 5.948], [9.742, 3.666, 9.16], [5.679, 9.77, 12.6], [0.046, 7.358, 6.96], [2.352, 5.49, 10.254], [9.262, 4.801, 10.178], [7.828, 9.237, 7.55], [9.663, 9.363, 23.123], [1.174, 7.879, 20.533], [7.398, 0.081, 18.682], [0.276, 0.613, 22.843], [6.995, 7.612, 24.214], [5.843, 2.363, 24.653], [4.404, 2.361, 23.133], [3.035, 9.354, 24.595], [9.211, 2.442, 15.588], [0.591, 5.863, 24.659], [9.473, 4.742, 16.218], [5.844, 5.866, 24.653], [4.016, 5.818, 21.033], [9.382, 2.408, 20.708], [6.995, 4.114, 24.219], [3.034, 5.858, 24.607], [1.806, 0.024, 19.036], [0.277, 4.111, 22.846], [9.66, 2.363, 23.125], [3.066, 7.518, 20.433], [2.998, 0.611, 22.648], [5.524, 4.111, 22.837], [3.035, 2.353, 24.612], [7.281, 1.2, 15.161], [9.662, 5.863, 23.122], [4.215, 2.429, 21.068], [0.592, 2.36, 24.663], [9.581, 10.414, 20.06], [3.806, 3.9, 18.724], [9.232, 4.937, 18.71], [1.858, 5.417, 19.649], [2.952, 3.985, 20.602], [7.686, 0.748, 20.504], [2.382, 9.666, 16.193], [0.065, 6.674, 19.482], [5.525, 7.609, 22.827], [4.406, 5.859, 23.132], [3.001, 7.599, 22.647], [8.282, 2.367, 24.591], [5.566, 2.682, 18.408], [8.338, 9.06, 16.323], [9.666, 5.682, 21.033], [1.743, 7.608, 24.232], [1.742, 4.108, 24.239], [8.251, 4.113, 22.634], [7.153, 6.444, 17.049], [2.866, 5.372, 17.714], [8.251, 0.617, 22.634], [6.992, 0.614, 24.216], [6.85, 2.595, 20.086], [3.311, 0.698, 20.306], [8.282, 9.364, 24.583], [8.071, 4.303, 20.466], [0.162, 8.24, 18.016], [0.2, 1.467, 19.263], [2.999, 4.101, 22.655], [0.592, 9.361, 24.66], [4.408, 9.359, 23.125], [1.765, 2.282, 20.268], [1.744, 0.609, 24.234], [9.988, 0.424, 17.451], [0.279, 7.614, 22.838], [8.92, 9.373, 18.339], [5.844, 9.363, 24.646], [8.283, 5.867, 24.586], [8.437, 6.976, 14.763], [8.253, 7.611, 22.631], [3.912, 9.307, 20.898], [6.917, 5.701, 21.133], [5.522, 0.613, 22.831], [9.392, 0.458, 15.498], [7.075, 7.634, 20.768], [4.753, 5.929, 17.235], [5.896, 7.237, 19.068], [0.781, 5.545, 17.501], [4.445, 7.769, 13.735], [3.735, 2.868, 15.438], [6.806, 9.547, 21.118], [6.4, 4.752, 18.734], [7.664, 2.558, 15.755], [1.818, 9.054, 17.8], [6.582, 8.653, 14.64], [0.168, 3.093, 17.887], [4.807, 2.548, 16.452], [2.863, 4.019, 15.99], [8.939, 9.382, 14.038], [4.601, 1.049, 18.903], [6.038, 6.089, 18.054], [7.305, 2.661, 17.252], [7.172, 3.88, 15.065], [8.128, 8.456, 14.908], [8.672, 7.742, 19.586], [7.898, 5.46, 15.692], [10.144, 4.478, 17.539], [2.654, 9.807, 13.524], [5.702, 8.388, 13.344], [0.637, 0.51, 14.686], [2.842, 7.492, 18.339]]}, "structure_after_r2SCAN": {"cell_angstrom": [10.5, 10.5, 30.0], "elements": "O O O O O Si Si O Si Si Si O Si Si O O O Si O Si Si O O Si Si Si O O O O O Si O O O O O O O O Si O O O Si O O O O O O O O Si O O O Si Si O Si Si Si O Si O Si O O O O O Hf O O O Hf O Hf O O O O O O O Hf O O O Hf Hf O O O O Hf O O O O O O Hf Hf O Hf O Hf O O Hf O O Hf Hf O O Hf O Hf O Hf O Hf O Hf O O Hf O Hf O O Hf O O O O O O O Hf Hf O O O O P O O P Ga O O O O O O P O O P O Ga P O P O O", "tags": "10101100000011110010110100110001001100111010000101011100101101001011011021122222121211221221222121211111111222211122211221121112221212122121121111111111111111111111111111", "positions_angstrom": [[9.887, 7.367, 10.816], [6.463, 9.793, 5.337], [8.382, 5.658, 12.262], [7.145, 3.904, 5.718], [5.787, 5.143, 12.57], [9.321, 0.771, 9.094], [5.062, 9.721, 6.176], [4.737, 3.018, 6.261], [2.286, 0.317, 6.255], [1.471, 7.931, 7.524], [6.609, 5.971, 8.611], [3.157, 4.156, 7.991], [2.105, 5.668, 11.856], [9.704, 5.831, 11.339], [1.204, 8.13, 9.103], [3.118, 4.682, 12.634], [5.326, 6.929, 8.236], [5.747, 4.28, 6.453], [2.323, 7.159, 12.388], [3.699, 2.698, 7.451], [0.246, 8.665, 10.292], [4.829, 3.231, 11.169], [3.79, 0.089, 5.619], [4.602, 4.057, 12.543], [8.681, 3.822, 6.286], [6.807, 9.943, 8.605], [9.797, 9.901, 9.823], [3.842, 8.725, 11.036], [4.597, 8.189, 6.066], [6.177, 4.528, 8.004], [0.676, 4.201, 8.63], [4.054, 2.172, 10.217], [8.748, 3.639, 7.906], [8.982, 10.395, 5.398], [0.535, 5.312, 12.103], [6.733, 5.943, 10.202], [1.889, 9.407, 6.967], [8.011, 6.479, 7.89], [9.768, 2.165, 9.817], [7.688, 0.751, 9.031], [2.16, 4.16, 9.277], [4.516, 2.015, 8.67], [4.749, 3.11, 13.85], [9.978, 0.842, 7.614], [9.97, 1.032, 5.999], [5.452, 10.163, 7.715], [8.366, 7.775, 5.575], [2.516, 2.772, 10.109], [2.732, 6.909, 7.272], [1.221, 9.264, 11.424], [0.962, 0.732, 5.391], [3.298, 1.449, 14.876], [4.356, 0.735, 10.87], [2.594, 8.725, 12.098], [9.45, 2.54, 5.639], [2.49, 1.681, 7.129], [6.709, 7.566, 12.249], [7.912, 9.303, 5.916], [5.047, 9.793, 11.056], [6.213, 9.373, 10.001], [9.066, 6.73, 6.63], [6.882, 6.01, 11.797], [4.341, 6.862, 6.926], [4.889, 5.607, 6.022], [2.516, -0.01, 14.661], [9.337, 5.275, 5.948], [9.747, 3.653, 9.155], [5.731, 9.736, 12.568], [0.046, 7.358, 6.96], [2.383, 5.436, 10.253], [9.303, 4.794, 10.173], [7.828, 9.237, 7.55], [10.267, 9.186, 22.742], [1.746, 7.714, 20.147], [7.901, -0.092, 18.357], [0.88, 0.436, 22.463], [7.599, 7.435, 23.833], [6.447, 2.186, 24.272], [5.008, 2.184, 22.753], [3.639, 9.177, 24.215], [9.611, 2.376, 15.196], [1.195, 5.686, 24.278], [9.991, 4.673, 15.825], [6.448, 5.689, 24.272], [4.584, 5.645, 20.658], [9.948, 2.264, 20.317], [7.599, 3.936, 23.838], [3.638, 5.68, 24.226], [2.312, -0.135, 18.702], [0.881, 3.934, 22.466], [10.264, 2.186, 22.745], [3.644, 7.351, 20.076], [3.602, 0.434, 22.267], [6.128, 3.934, 22.456], [3.639, 2.176, 24.231], [7.638, 1.176, 14.765], [10.266, 5.686, 22.741], [4.777, 2.26, 20.68], [1.196, 2.183, 24.282], [10.126, 10.273, 19.698], [4.347, 3.752, 18.379], [9.736, 4.794, 18.321], [2.409, 5.253, 19.291], [3.498, 3.813, 20.238], [8.228, 0.575, 20.16], [2.772, 9.545, 15.904], [0.608, 6.522, 19.117], [6.129, 7.432, 22.447], [5.01, 5.682, 22.752], [3.605, 7.422, 22.267], [8.886, 2.19, 24.21], [6.074, 2.527, 18.112], [8.785, 8.999, 16.02], [10.251, 5.502, 20.657], [2.347, 7.431, 23.852], [2.346, 3.931, 23.858], [8.855, 3.936, 22.253], [7.676, 6.323, 16.746], [3.385, 5.236, 17.384], [8.855, 0.44, 22.253], [7.596, 0.436, 23.836], [7.402, 2.428, 19.743], [3.844, 0.526, 19.941], [8.886, 9.186, 24.203], [8.637, 4.138, 20.099], [0.664, 8.091, 17.658], [0.734, 1.342, 18.881], [3.603, 3.924, 22.274], [1.196, 9.184, 24.279], [5.012, 9.182, 22.744], [2.312, 2.131, 19.887], [2.348, 0.432, 23.854], [10.449, 0.328, 17.104], [0.883, 7.436, 22.458], [9.451, 9.231, 18.016], [6.448, 9.186, 24.266], [8.887, 5.69, 24.205], [8.81, 6.969, 14.445], [8.857, 7.434, 22.251], [4.482, 9.138, 20.518], [7.504, 5.533, 20.792], [6.126, 0.436, 22.451], [9.763, 0.4, 15.185], [7.611, 7.464, 20.423], [5.279, 5.763, 16.895], [6.391, 7.072, 18.751], [1.293, 5.438, 17.152], [4.691, 7.696, 13.815], [4.118, 2.71, 15.227], [7.371, 9.372, 20.802], [6.921, 4.598, 18.401], [8.065, 2.503, 15.379], [2.323, 8.881, 17.509], [6.908, 8.639, 14.491], [0.688, 2.979, 17.474], [5.235, 2.388, 16.17], [3.259, 3.864, 15.762], [9.207, 9.371, 13.699], [5.126, 0.862, 18.541], [6.555, 5.932, 17.727], [7.762, 2.556, 16.888], [7.588, 3.847, 14.733], [8.472, 8.432, 14.62], [9.209, 7.583, 19.248], [8.396, 5.392, 15.345], [10.657, 4.368, 17.149], [2.969, 9.744, 13.286], [5.882, 8.362, 13.313], [0.997, 0.422, 14.392], [3.375, 7.352, 17.984]]}, "run_times": ["melt and quench of 2 cells with the learned potential PET-MAD, 64 runs (170 atoms): 2,056 to 5,456 s each on 4 vCPUs (AMD EPYC, Intel Xeon).", "r²SCAN relaxation, 127 runs (170 atoms): 117 to 1,226 s each on 16 vCPUs (AMD EPYC, Intel Xeon).", "HSE06 single point, 4 runs (170 atoms): 515 to 1,251 s each on 16 vCPUs (AMD EPYC, Intel Xeon)."]}